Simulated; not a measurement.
{"property": "adsorption energy", "adsorbate": "H2", "adsorbate_name": "hydrogen", "adsorbate_formula": "H2", "surface": "amorphous SiO₂ with 4.1 OH per nm²", "series": ["Adsorption of light diatomic gases on amorphous SiO₂ with 4.1 OH per nm², changing the molecule", "Adsorption of H2 on hydroxylated amorphous oxides, changing the oxide", "Adsorption of H2 on hydroxylated SiO₂, changing its form and face", "Adsorption of H2 on the metals, nitrides and oxides that meet in selective deposition, changing the surface", "Adsorption of H2 on amorphous SiO₂, changing how the surface is ended"], "definition": "The energy of the slab with one adsorbate, less those of the relaxed clean slab and the free adsorbate, so that a negative one means binding. It has no zero-point, thermal or spin–orbit term.", "method": "Plane-wave PAW DFT, with a dipole correction and Gaussian smearing of 0.01 eV, extrapolated to none. r²SCAN+rVV10 relaxed the slabs at a cutoff of 570 eV with the Γ point. rev-vdW-DF2, RPBE-D3, HSE06-D3 and ωB97M-V are self-consistent single points on those structures, at 510 eV (570 for ωB97M-V). D3 is the dftd3 library's, with zero damping for RPBE and Becke–Johnson damping for HSE06. The free adsorbate is in a box, at Γ. The DFT code's cutoffs are the middle of a smooth edge, and its single points have its search for lower electronic states. The slab's runs have no spin, and that with the adsorbate was tested for a magnetic state.", "slab": "The slab was cut from a glass that the learned potential PET-MAD-S 1.6 quenched from the melt, and that r²SCAN+rVV10 relaxed to zero stress. Its lower part is held, and the cut bonds there are capped with H or OH. That potential chose which silanols to condense, and annealed the top, and r²SCAN+rVV10 then chose among several forms. Its cell has 60 O, 29 Si and 12 H, and one adsorbate on one side, which is 0.69 per nm².", "search": "The learned potential PET-MAD with D3 proposed poses from 80 starts and 24 further moves. DFT took a few steps in 10 trials, and went on to relax 4. The search was for the whole molecule, and didn't look for its reactions, whose products may lie much lower. Starts were put in contact, so a barrier may lie between the gas and a structure here.", "known_errors": "Against 14 measured energies of small molecules on hydroxylated silica, r²SCAN+rVV10 failed our check. It missed them by 0.51 eV on average (95% of their mean), mostly binding too strongly, and changes between like cases by 0.30 eV (326%). The other methods' errors in the energies were 83% in rev-vdW-DF2, 78% in RPBE-D3, 101% in HSE06-D3 and 93% in ωB97M-V. All but one of those cases set a powder against the best site of a small patch of glass, which has deep hollows and strained Si. They leave out additions across a Si–O bond, by a rule made after the first results. On quartz, the one crystal, r²SCAN+rVV10's error was 5%. In 76 adsorptions of molecules on silicon and, less often, its oxide and nitride, mostly weak ones, the mean differences from our values corrected to CCSD(T) were 8% (0.05 eV) for r²SCAN+rVV10, 10% for rev-vdW-DF2, 12% for ωB97M-V, 15% for RPBE-D3 and 17% for HSE06-D3. In 70 random cases, two searches that were at least as thorough as this one differed by over 0.05 eV in five (by up to 1.2 eV, or about 50%), and in a sixth only one of them found a minimum with the molecule whole. So a lower structure is missed in a few per cent or more. In 25 cases, 1.3 to 2 times the area moved the energy by 0.02 eV on average (1%), and 0.19 at most. In 27 cases on nine crystalline faces, a slab half as thick again moved it by 0.01 eV on average (1%) and 0.08 at most, but on rutile TiO₂(110) the thickness moved it by up to 0.3 eV (12%). ", "notes": ["This is one patch of 1.5 nm² of one glass, whose sites differ from each other and from other patches'. It has strained small rings, and hollows about 5 Å deep.", "The energies here count from a higher, metastable form."], "adsorption_energy_eV": {"r²SCAN+rVV10": -0.11, "rev-vdW-DF2": -0.12, "RPBE-D3": -0.14, "HSE06-D3": -0.14, "ωB97M-V": -0.12}, "agreement": "The 5 functionals agree on the sign. They span 0.03 eV, or 27% of r²SCAN+rVV10's value.", "in_r²SCAN+rVV10": {"geometry": {"about": "A bond here is a distance within 0.4 Å of the sum of two covalent radii, or 0.3 Å with H.", "binding": "No atom of it is within bonding distance of the surface, and it has no ordinary hydrogen bond.", "pair_that_comes_nearest_to_a_bond_ang": {"adsorbate H to surface H": 2.07}, "height_of_its_lowest_H_over_the_outermost_O_ang": -0.88, "its_most_changed_bonds_free_and_adsorbed_ang": {"H–H": [[0.741, 0.747]]}, "largest_move_in_the_slab_but_for_H_ang": {"O": 0.02}, "shortest_distance_to_its_periodic_images_ang": 11.55}, "parts_of_the_energy_eV": {"straining_the_slab": 0.0, "straining_the_adsorbate": 0.0, "joining_the_two_in_those_shapes": -0.11}, "rVV10's_term_within_the_whole_eV": -0.04, "bader_charges_e": {"net_on_the_adsorbate's_atoms": 0.01}, "dipole_of_the_free_adsorbate_debye": 0.0, "shift_of_the_vacuum_level_on_adsorption_eV": 0.03, "vibrations": {"about": "Harmonic and unscaled. The slab is fixed. Modes against the surface are rough, and those under 100 cm⁻¹ aren't listed.", "free_per_cm": [4434], "adsorbed_per_cm": [4345, 484, 266, 212, 179, 114], "change_of_zero_point_energy_on_adsorption_eV": 0.07}, "other_relaxed_structures": [{"binding": "No atom of it is within bonding distance of the surface, and it has no ordinary hydrogen bond.", "energy_from_the_same_zero_eV": -0.08}], "structure": {"about": "In Å, from the slab's nearest atom, with z along the outward normal.", "cell_ang": [[12.048, 0.0, 0.0], [-0.184, 12.041, 0.0], [0.0, 0.0, 28.0]], "adsorbate": ["H 1.08 -1.73 -0.33", "H 1.60 -1.22 -0.50"], "nearest_atoms_of_the_slab": ["H 0.00 0.00 0.00", "O -0.56 -3.68 -0.05", "O 1.93 -0.06 -3.16", "O -0.69 0.67 0.02", "O -1.08 -2.81 -2.40", "H -0.66 -4.23 0.73", "O 2.19 -2.72 -3.58", "Si -1.51 -3.94 -1.34", "Si 1.54 -1.33 -4.13", "Si 1.42 1.49 -3.07", "O -0.10 1.50 -2.46"]}}, "orbital_levels_from_the_vacuum_eV": {"about": "A thin slab's edges differ from a thick crystal's, and may be those of either face. An empty level within 1.2 eV of the vacuum is left out.", "r²SCAN+rVV10": {"clean_slab_over_the_whole_zone": {"highest_filled": -8.15, "lowest_empty": -1.94}, "free_adsorbate": {"highest_filled": -10.78}, "with_the_adsorbate_on_the_mesh": {"highest_filled": -8.2, "lowest_empty": -1.92, "shares_of_those_on_the_adsorbate": [0.0, 0.01]}}, "HSE06": {"clean_slab_over_the_whole_zone": {"highest_filled": -9.09, "lowest_empty": -1.75}, "free_adsorbate": {"highest_filled": -11.59}, "with_the_adsorbate_on_the_mesh": {"highest_filled": -9.13, "lowest_empty": -1.71, "shares_of_those_on_the_adsorbate": [0.0, 0.01]}}}, "runs_below": "They are those on the slab with its adsorbate, and any that ran out of memory. The references' had like inputs, and are left out with their warnings. The first steps were stopped after six on purpose, which the DFT code can call a failure.", "run_times": ["search for poses with the learned potential PET-MAD-S 1.6.0 and D3 (103 atoms): 1,711 s on 16 vCPUs (AMD EPYC).", "r²SCAN+rVV10 first steps from several poses in the DFT code, 3 runs (103 atoms): 139 to 310 s each on 8 vCPUs (AMD EPYC).", "r²SCAN+rVV10 relaxation, 4 runs (103 atoms): 56 to 225 s each on 8 vCPUs (AMD EPYC).", "r²SCAN+rVV10 forces at displaced structures, for vibrations, in the DFT code (103 atoms): 299 s on 8 vCPUs (AMD EPYC).", "r²SCAN+rVV10 single point, 2 runs (103 atoms): 94 to 177 s each on 8 vCPUs (AMD EPYC).", "rev-vdW-DF2 and RPBE single points (103 atoms): 29 s on 8 vCPUs (AMD EPYC).", "HSE06 single point (103 atoms): 14 s on one H200.", "ωB97M-V single point (103 atoms): 17 s on one H200."]}